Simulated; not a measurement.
{"formula": "CoFe2F8", "space_group": "I-42m", "property": "band gap", "method": {"name": "HSE06, without phonons or spin–orbit coupling", "program": "dft", "known_error": "In our tests on 44 magnetic insulators of 3d metals, HSE06 missed the measured gap, mostly an edge of absorption, by 0.7 eV on average, and was usually too wide."}, "notes": ["Whether the gap is direct is judged in the zone of the magnetic cell, which is twice as large as the crystal's primitive cell and folds its bands.", "Excitations within a partly filled d shell can absorb light far below this gap.", "The remaining notes are on the crystal's structure and ground state.", "r²SCAN+U can choose the wrong magnetic order, or give one to a crystal that really has none."], "values": {"band_gap_eV": 3.35, "gap_type": "direct", "least_direct_gap_eV": 3.35, "sizes_of_the_largest_moments_within_atomic_spheres_μB": {"Fe": 4.08, "Co": 2.61}}, "structure": {"cell": {"a": 4.654, "c": 11.255}, "sites": [["Co", "2a", 0, 0, 0], ["Fe", "4e", 0, 0, 0.3227], ["F", "8i", 0.2052, 0.2052, 0.1904], ["F", "8i", 0.223, 0.223, 0.4289]], "relaxed_in": "r²SCAN+U (U = 2.3 eV on Co and 2.5 eV on Fe)", "starting_structure": "a calculated one from the Open Quantum Materials Database"}, "ground_state": {"method": "r²SCAN+U", "program": "dft", "energy_above_hull_meV_per_atom": 68, "band_gap_eV": 2.42, "magnetic_order": "antiferromagnetic"}, "notes_on_the_results": {"notes": ["The remaining notes are on the crystal's structure and ground state.", "The crystal's relaxation began in space group I-4 with 11 atoms in the primitive cell, and ended within 0.03 Å of the higher symmetry of space group I-42m."]}, "run_times": {"this_property": ["HSE06 single point with band energies (22 atoms, 36 k-points, bands at 5 k-points, spin-polarised): 41 s on 16 vCPUs (AMD EPYC)."]}}